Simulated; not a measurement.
{"formula": "Ca2Rh4Sn3Ge", "space_group": "P-4m2", "property": "Bader charges", "method": {"name": "r²SCAN, with Bader's analysis of the density", "program": "our DFT code", "known_error": "In our tests on over 100 crystals, our DFT code's and VASP's mean charges of an element differed by 0.01 e in the median, and by about 0.3 e at most, in perchlorates, where our DFT code's match a calculation with all the electrons."}, "notes": ["Sites are numbered by element in the order of the structure's list, and are given only where an element's atoms differ by 0.05 e or more.", "A Bader charge is not an oxidation state: in a salt it's usually smaller, and in an alloy it also counts how the atoms share the space.", "Our own script averages the atoms' charges, and gives any maximum of the density on a bond between two like atoms of a non-metal or metalloid to those atoms.", "Electrons between the atoms, as in an electride, count as an atom's unless the density has a maximum there.", "The values leave out spin–orbit coupling."], "values": {"mean_charges_e": {"Ca": 1.45, "Rh": -0.95, "Sn": 0.29, "Ge": 0.01}, "charges_of_unlike_sites_e": {"Rh1": -0.79, "Rh2": -0.79, "Rh3": -1.1, "Sn1": 0.42, "Sn2": 0.22}, "mean_basin_volumes_Å3": {"Ca": 14.4, "Rh": 23.1, "Sn": 21.7, "Ge": 19.1}}, "structure": {"cell": {"a": 4.399, "c": 10.611}, "sites": [["Ca", "2g", 0, 0.5, 0.2511], ["Rh", "1a", 0, 0, 0], ["Rh", "1b", 0.5, 0.5, 0], ["Rh", "2g", 0, 0.5, 0.6238], ["Sn", "1c", 0.5, 0.5, 0.5], ["Sn", "2g", 0, 0.5, 0.8687], ["Ge", "1d", 0, 0, 0.5]], "relaxed_in": "r²SCAN", "starting_structure": "a calculated one from the Alexandria database"}, "ground_state": {"method": "r²SCAN", "program": "our DFT code", "energy_above_hull_meV_per_atom": 58, "magnetic_order": "none"}, "run_times": {"this_property": ["Our DFT code, r²SCAN single point with Bader charges (10 atoms, 432 k-points): 40 s on 4 vCPUs (AMD EPYC)."]}}